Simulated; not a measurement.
{"formula": "ScPdAuSn", "space_group": "F-43m", "property": "band gap", "method": {"name": "HSE06, without phonons or spin–orbit coupling", "program": "dft", "known_error": "In our tests HSE06 closed several narrow gaps, of up to 0.3 eV, and an optical one of 0.75 eV. A zero can also be false where the real crystal has a lower symmetry."}, "structure": {"cell": {"a": 6.656}, "sites": [["Sc", "4a", 0, 0, 0], ["Pd", "4c", 0.25, 0.25, 0.25], ["Au", "4d", 0.75, 0.75, 0.75], ["Sn", "4b", 0.5, 0.5, 0.5]], "relaxed_in": "r²SCAN", "starting_structure": "a calculated one from the Alexandria database"}, "values": {"band_gap_eV": 0.0, "band_gap_with_spin_orbit_eV": null}, "ground_state": {"method": "r²SCAN", "program": "dft", "energy_above_hull_meV_per_atom": 92, "band_gap_eV": 0.0, "band_gap_with_spin_orbit_eV": 0.0, "magnetic_order": "none"}, "notes_on_the_results": {"notes": ["HSE06 with spin–orbit coupling wasn't run, since so plain a metal would have no gap with it either."]}, "run_times": {"this_property": ["HSE06 single point with band energies (4 atoms, 6×6×6 k-mesh, bands at 3 k-points): 11 s on 16 vCPUs (AMD EPYC)."]}}